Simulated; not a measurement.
{"formula": "Ca2PdGe3", "space_group": "Fmmm", "property": "plasma frequency and Fermi velocity", "method": {"name": "r²SCAN", "program": "The DFT code and BoltzTraP2 26.3.1", "known_error": "In our tests on 28 metals, its plasma frequencies missed the measured ones by 13% in the median and were mostly too high, most of all in the magnets Fe and FeSn, at 1.7 and 2.6 times the measured."}, "notes": ["BoltzTraP2 interpolated the bands from 980 irreducible k-points. The sums over the Fermi surface are at 300 K, without spin–orbit coupling. The plasma frequency is Drude's, unscreened. All electrons are taken to have one mean free path λ, which isn't calculated. Correlations that make electrons heavier are left out."], "values": {"plasma_frequency_eV": 3.29, "rms_fermi_velocity_1e5_m_per_s": 5.1, "resistivity_times_mean_free_path_1e-16_ohm_m2": 24.8, "lowest_plasma_frequency_eV": 2.47, "highest_plasma_frequency_eV": 3.78, "resistivity_times_mean_free_path_along_best_axis_1e-16_ohm_m2": 18.7, "resistivity_times_mean_free_path_along_worst_axis_1e-16_ohm_m2": 40.2}, "structure": {"cell": {"a": 8.498, "b": 8.467, "c": 14.672}, "sites": [["Ca", "8f", 0.25, 0.25, 0.25], ["Ca", "8g", 0.2448, 0, 0], ["Pd", "8i", 0, 0, 0.1673], ["Ge", "8i", 0, 0, 0.3331], ["Ge", "16m", 0, 0.2496, 0.0835]], "relaxed_in": "r²SCAN", "starting_structure": "a calculated one from the Alexandria database"}, "ground_state": {"method": "r²SCAN", "program": "dft", "energy_above_hull_meV_per_atom": 16, "magnetic_order": "none"}, "notes_on_the_results": {"notes": ["The plasma frequency is 3.78 eV along c, 3.48 along b and 2.47 along a, with a root mean square of 3.29. On their own k-mesh, these sums have 0.35 states per eV and atom at the Fermi level.", "The resistivity times λ is 18.7 × 10⁻¹⁶ Ω m² along c, 23.4 along b and 40.2 along a, with a harmonic mean of 24.8.", "The remaining notes are on the crystal's structure and ground state.", "The crystal lies 16 meV per atom above another structure of this formula, in space group P6/mmm."]}, "run_times": {"this_property": ["r²SCAN single point with band energies, 7 runs (12 atoms, 192 k-points): from 17 s (bands at 62 k-points) to 58 s (bands at 381 k-points) on 16 vCPUs, summing to 4.8 min.", "BoltzTraP2, band interpolation and Boltzmann transport, 4 runs (12 atoms, 5 bands): from 2 s (62 irreducible k-points) to 7 s (980 irreducible k-points) on 4 vCPUs (AMD EPYC), summing to 16 s.", "Together these used 77 vCPU-minutes."]}}